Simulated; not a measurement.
{"material": "Nb(110) on Ti-ended Ti₃AlC₂(0001) (312 MAX structure)", "family": "metal films on conducting carbides and nitrides", "design": {"metal": "Nb(110)", "substrate": "Ti3AlC2(0001):Ti"}, "interface": "Nb(110) on Ti-ended Ti₃AlC₂(0001) (312 MAX structure)", "metal_structure": "bcc", "model": "A clean film on a clean face, at 0 K. It is strained to a common cell with at least six of its atoms to a layer, and never to a smaller one or a multiple of that, even where the two lattices match, so it usually meets the face at many different sites. The work of adhesion is the work to part them, or twice the metal's surface energy if that is less. The contact angle follows from it by the Young–Dupré equation.", "method": "r²SCAN+rVV10 with PAW at 450 eV, in the DFT code. The learned potential PET-MAD searched for the face's reconstruction and the film's placing, and DFT relaxed the lowest that it found, with the ceramic's lower half held and the film's outer layers rigid. There is no dipole correction. Each material's crystal and surface energy, and an insulator's band edges, were calculated once beforehand, and aren't among this design's timed runs.", "check_against_measurements": {"summary": "The work of adhesion was compared with published wetting, mostly read at second hand (Samsonov 1980, Xiao 1996, Nicholas 1998, Frage 2002, and others). Nearly all is of liquid drops, whose works were divided by 0.78, the median ratio of the liquids' measured tensions to the calculated surface energies. Only six pairs on these crystals were scored, too few for a verdict. Changes between Ag, Cu, Co and Ni on TiN were 0.89 J/m² off, against 1.68 for predicting none. The one change of substrate was 2.7 J/m² off, against a single doubtful angle for Co on ZrN, so the least change is supported only for a change of metal. On TiN and TiC, Ag, Cu, Co and Sn came out 0.5 to 1.2 J/m² too high. Pairs that reacted in the laboratory or were disputed were left out, though some are allowed here, such as Co on TiC. The angle was not scored, and the height is unchecked. Those six are all on the rock salt structure. Two that were found later, Cu on Mo₂C and Ag on Ti₂SnC, were missed by 0.1 and 0.2 J/m². The second was calculated to wet fully, so its value is just twice silver's surface energy. The other structures are unchecked, as are films of Sb, Bi and compounds.", "properties": {"work of adhesion": {"bar": "missed, with an error in a change of 1.30 J/m² where at most 0.45 was allowed, on 4 independent changes where 8 were needed", "least_change_taken_as_resolved": "1.5 J/m²"}}}, "warnings": ["This face's ending names its highest atoms, or an ionic crystal's highest cation, which needn't make up its whole outer plane."], "caution": "Some of these results are doubtful; see the notes after them.", "work_of_adhesion_J_per_m2": 4.39, "work_to_part_J_per_m2": 4.39, "work_to_part_before_sides_relax_J_per_m2": 4.51, "work_to_part_by_PET_MAD_J_per_m2": 4.16, "given_back_as_sides_relax_J_per_m2": {"film": 0.07, "ceramic": 0.05}, "contact_angle_degrees": 39, "metal_surface_energy_J_per_m2": 2.48, "ceramic_surface_energy_mean_of_both_faces_J_per_m2": 2.29, "first_layer_above_highest_ceramic_atom_angstrom": 2.55, "first_layer_to_nearest_ceramic_atom": {"Nb–Ti": {"least_angstrom": 2.92, "mean_angstrom": 2.94, "film_atoms": 9, "film_atoms_near_the_least": 9, "near_means_within_angstrom": 0.35}, "Nb–C": {"least_angstrom": 3.68, "mean_angstrom": 3.79, "film_atoms": 9, "film_atoms_near_the_least": 9, "near_means_within_angstrom": 0.35}, "Nb–Al": {"least_angstrom": 9.6, "mean_angstrom": 9.64, "film_atoms": 9, "film_atoms_near_the_least": 9, "near_means_within_angstrom": 0.35}}, "in_the_top_angstrom_of_a_cell_of_the_bare_face": "1 Ti", "area_angstrom2": 65.0, "film_principal_strains": [-0.0106, -0.0488], "angle_as_laid_between_film_shortest_in_plane_bond_and_face_shortest_repeat_degrees": 0.0, "k_mesh": [5, 2, 1], "crystals": ["Ti₃AlC₂ is indexed in P63/mmc, with a = 3.064 Å, c = 18.600 Å, as DFT relaxed it. It started from the Materials Project's entry mp-3747, which PET-MAD relaxed first."], "structure_relaxed_by_PET_MAD": {"cell_angstrom": [[4.596, -2.653, 0.0], [6.128, 10.614, 0.0], [0.0, 0.0, 37.159]], "elements": ["Ti", "Ti", "Ti", "Ti", "Ti", "Ti", "Ti", "Ti", "C", "C", "C", "C", "C", "C", "C", "C", "Ti", "Ti", "Ti", "Ti", "Ti", "Ti", "Ti", "Ti", "C", "C", "C", "C", "C", "C", "C", "C", "Ti", "Ti", "Ti", "Ti", "Ti", "Ti", "Ti", "Ti", "Al", "Al", "Al", "Al", "Al", "Al", "Al", "Al", "Ti", "Ti", "Ti", "Ti", "Ti", "Ti", "Ti", "Ti", "C", "C", "C", "C", "C", "C", "C", "C", "Ti", "Ti", "Ti", "Ti", "Ti", "Ti", "Ti", "Ti", "C", "C", "C", "C", "C", "C", "C", "C", "Ti", "Ti", "Ti", "Ti", "Ti", "Ti", "Ti", "Ti", "Al", "Al", "Al", "Al", "Al", "Al", "Al", "Al", "Nb", "Nb", "Nb", "Nb", "Nb", "Nb", "Nb", "Nb", "Nb", "Nb", "Nb", "Nb", "Nb", "Nb", "Nb", "Nb", "Nb", "Nb", "Nb", "Nb", "Nb", "Nb", "Nb", "Nb", "Nb", "Nb", "Nb", "Nb", "Nb", "Nb", "Nb", "Nb", "Nb", "Nb", "Nb", "Nb"], "positions_angstrom": [[6.166, 3.516, 21.838], [4.604, 6.177, 21.833], [4.625, 0.879, 21.828], [3.118, 3.518, 21.837], [3.013, -1.757, 21.822], [1.515, 0.894, 21.818], [7.635, 6.187, 21.83], [6.079, 8.852, 21.828], [7.672, 4.415, 20.733], [6.118, 7.076, 20.733], [6.158, 1.752, 20.739], [4.625, 4.409, 20.735], [4.58, -0.888, 20.735], [3.076, 1.756, 20.737], [9.164, 7.079, 20.732], [1.501, -0.882, 20.733], [4.589, 7.956, 19.438], [7.645, 7.96, 19.44], [3.075, 5.294, 19.44], [6.132, 5.298, 19.438], [1.54, 2.644, 19.44], [4.609, 2.64, 19.441], [-0.013, 0.0, 19.442], [3.062, -0.004, 19.442], [6.135, 3.529, 18.137], [4.598, 6.184, 18.135], [4.599, 0.876, 18.138], [3.071, 3.528, 18.139], [3.056, -1.773, 18.134], [1.528, 0.879, 18.136], [7.656, 6.187, 18.133], [6.12, 8.842, 18.133], [7.66, 4.415, 17.054], [6.124, 7.071, 17.053], [6.131, 1.76, 17.059], [4.599, 4.414, 17.057], [4.593, -0.889, 17.058], [3.064, 1.762, 17.059], [9.186, 7.073, 17.054], [1.526, -0.887, 17.056], [4.593, 7.96, 14.766], [7.656, 7.961, 14.766], [3.064, 5.304, 14.768], [6.127, 5.305, 14.767], [1.531, 2.652, 14.769], [4.596, 2.651, 14.769], [-0.003, 0.0, 14.767], [3.062, -0.0, 14.768], [7.66, 4.422, 12.473], [6.128, 7.076, 12.473], [6.128, 1.769, 12.473], [4.596, 4.422, 12.473], [4.596, -0.884, 12.473], [3.064, 1.769, 12.473], [9.192, 7.076, 12.473], [1.532, -0.884, 12.473], [6.128, 3.538, 11.401], [4.596, 6.191, 11.401], [4.596, 0.884, 11.401], [3.064, 3.538, 11.401], [9.192, 8.845, 11.401], [1.532, 0.884, 11.401], [7.66, 6.191, 11.401], [6.128, 8.845, 11.401], [9.192, 5.307, 10.104], [7.66, 7.96, 10.104], [7.66, 2.653, 10.104], [6.128, 5.307, 10.104], [6.128, -0.0, 10.104], [4.596, 2.653, 10.104], [4.596, -2.653, 10.104], [3.064, 0.0, 10.104], [7.66, 4.422, 8.824], [6.128, 7.076, 8.824], [6.128, 1.769, 8.824], [4.596, 4.422, 8.824], [4.596, -0.884, 8.824], [3.064, 1.769, 8.824], [9.192, 7.076, 8.824], [1.532, -0.884, 8.824], [6.128, 3.538, 7.735], [4.596, 6.191, 7.735], [4.596, 0.884, 7.735], [3.064, 3.538, 7.735], [9.192, 8.845, 7.735], [1.532, 0.884, 7.735], [7.66, 6.191, 7.735], [6.128, 8.845, 7.735], [9.192, 5.307, 5.5], [7.66, 7.96, 5.5], [7.66, 2.653, 5.5], [6.128, 5.307, 5.5], [6.128, -0.0, 5.5], [4.596, 2.653, 5.5], [10.723, 7.96, 5.5], [3.064, -0.0, 5.5], [4.779, 2.306, 24.393], [2.09, 2.259, 24.397], [4.013, -0.451, 24.405], [5.665, 4.934, 24.386], [2.908, 4.964, 24.385], [6.613, 7.489, 24.398], [8.442, 4.884, 24.39], [7.466, 10.121, 24.409], [9.354, 7.46, 24.406], [5.774, 0.917, 26.868], [3.063, 0.912, 26.873], [0.355, 0.906, 26.872], [6.623, 3.572, 26.856], [3.896, 3.574, 26.86], [7.498, 6.211, 26.857], [4.761, 6.219, 26.855], [8.364, 8.86, 26.866], [5.637, 8.859, 26.86], [4.854, 2.238, 29.329], [2.13, 2.238, 29.329], [4.002, -0.416, 29.329], [5.705, 4.891, 29.329], [2.981, 4.891, 29.329], [6.556, 7.545, 29.329], [8.428, 4.891, 29.329], [7.407, 10.198, 29.329], [9.279, 7.545, 29.329], [5.79, 0.911, 31.659], [3.066, 0.911, 31.659], [0.343, 0.911, 31.659], [6.641, 3.565, 31.659], [3.917, 3.565, 31.659], [7.492, 6.218, 31.659], [4.768, 6.218, 31.659], [8.343, 8.872, 31.659], [5.62, 8.872, 31.659]]}, "structure_relaxed_by_DFT": {"cell_angstrom": [[4.596, -2.653, 0.0], [6.128, 10.614, 0.0], [0.0, 0.0, 37.159]], "elements": ["Ti", "Ti", "Ti", "Ti", "Ti", "Ti", "Ti", "Ti", "C", "C", "C", "C", "C", "C", "C", "C", "Ti", "Ti", "Ti", "Ti", "Ti", "Ti", "Ti", "Ti", "C", "C", "C", "C", "C", "C", "C", "C", "Ti", "Ti", "Ti", "Ti", "Ti", "Ti", "Ti", "Ti", "Al", "Al", "Al", "Al", "Al", "Al", "Al", "Al", "Ti", "Ti", "Ti", "Ti", "Ti", "Ti", "Ti", "Ti", "C", "C", "C", "C", "C", "C", "C", "C", "Ti", "Ti", "Ti", "Ti", "Ti", "Ti", "Ti", "Ti", "C", "C", "C", "C", "C", "C", "C", "C", "Ti", "Ti", "Ti", "Ti", "Ti", "Ti", "Ti", "Ti", "Al", "Al", "Al", "Al", "Al", "Al", "Al", "Al", "Nb", "Nb", "Nb", "Nb", "Nb", "Nb", "Nb", "Nb", "Nb", "Nb", "Nb", "Nb", "Nb", "Nb", "Nb", "Nb", "Nb", "Nb", "Nb", "Nb", "Nb", "Nb", "Nb", "Nb", "Nb", "Nb", "Nb", "Nb", "Nb", "Nb", "Nb", "Nb", "Nb", "Nb", "Nb", "Nb"], "positions_angstrom": [[6.158, 3.52, 21.806], [4.599, 6.17, 21.8], [4.622, 0.884, 21.815], [3.106, 3.528, 21.814], [3.029, -1.782, 21.806], [1.524, 0.883, 21.812], [7.636, 6.167, 21.797], [6.088, 8.823, 21.799], [7.668, 4.407, 20.699], [6.12, 7.063, 20.703], [6.147, 1.756, 20.712], [4.615, 4.407, 20.703], [4.583, -0.887, 20.735], [3.069, 1.762, 20.724], [9.172, 7.068, 20.716], [1.509, -0.887, 20.73], [4.589, 7.951, 19.422], [7.65, 7.954, 19.428], [3.071, 5.293, 19.424], [6.128, 5.295, 19.421], [1.538, 2.644, 19.439], [4.605, 2.641, 19.432], [-0.009, -0.005, 19.436], [3.062, -0.007, 19.44], [6.13, 3.524, 18.131], [4.595, 6.181, 18.128], [4.597, 0.874, 18.142], [3.067, 3.524, 18.138], [3.059, -1.773, 18.14], [1.53, 0.878, 18.142], [7.656, 6.184, 18.13], [6.122, 8.84, 18.135], [7.66, 4.413, 17.055], [6.127, 7.07, 17.057], [6.129, 1.757, 17.061], [4.597, 4.411, 17.057], [4.594, -0.891, 17.066], [3.064, 1.759, 17.064], [9.19, 7.073, 17.06], [1.53, -0.888, 17.064], [4.596, 7.958, 14.767], [7.661, 7.959, 14.768], [3.064, 5.299, 14.768], [6.128, 5.302, 14.767], [1.533, 2.646, 14.77], [4.596, 2.644, 14.769], [0.001, -0.003, 14.769], [3.065, -0.005, 14.77], [7.66, 4.422, 12.473], [6.128, 7.076, 12.473], [6.128, 1.769, 12.473], [4.596, 4.422, 12.473], [4.596, -0.884, 12.473], [3.064, 1.769, 12.473], [9.192, 7.076, 12.473], [1.532, -0.884, 12.473], [6.128, 3.538, 11.401], [4.596, 6.191, 11.401], [4.596, 0.884, 11.401], [3.064, 3.538, 11.401], [9.192, 8.845, 11.401], [1.532, 0.884, 11.401], [7.66, 6.191, 11.401], [6.128, 8.845, 11.401], [9.192, 5.307, 10.104], [7.66, 7.96, 10.104], [7.66, 2.653, 10.104], [6.128, 5.307, 10.104], [6.128, 0.0, 10.104], [4.596, 2.653, 10.104], [4.596, -2.653, 10.104], [3.064, 0.0, 10.104], [7.66, 4.422, 8.824], [6.128, 7.076, 8.824], [6.128, 1.769, 8.824], [4.596, 4.422, 8.824], [4.596, -0.884, 8.824], [3.064, 1.769, 8.824], [9.192, 7.076, 8.824], [1.532, -0.884, 8.824], [6.128, 3.538, 7.735], [4.596, 6.191, 7.735], [4.596, 0.884, 7.735], [3.064, 3.538, 7.735], [9.192, 8.845, 7.735], [1.532, 0.884, 7.735], [7.66, 6.191, 7.735], [6.128, 8.845, 7.735], [9.192, 5.307, 5.5], [7.66, 7.96, 5.5], [7.66, 2.653, 5.5], [6.128, 5.307, 5.5], [6.128, -0.0, 5.5], [4.596, 2.653, 5.5], [10.723, 7.96, 5.5], [3.064, -0.0, 5.5], [4.789, 2.333, 24.372], [2.096, 2.284, 24.373], [4.017, -0.44, 24.375], [5.674, 4.951, 24.35], [2.916, 4.988, 24.364], [6.625, 7.488, 24.355], [8.451, 4.892, 24.346], [7.468, 10.121, 24.38], [9.364, 7.458, 24.372], [5.763, 0.92, 26.841], [3.069, 0.917, 26.844], [0.373, 0.916, 26.84], [6.609, 3.573, 26.815], [3.878, 3.574, 26.831], [7.498, 6.225, 26.799], [4.754, 6.224, 26.802], [8.381, 8.876, 26.826], [5.646, 8.878, 26.808], [4.85, 2.245, 29.24], [2.127, 2.245, 29.24], [3.999, -0.409, 29.24], [5.701, 4.898, 29.24], [2.978, 4.898, 29.24], [6.552, 7.552, 29.24], [8.425, 4.898, 29.24], [7.403, 10.205, 29.24], [9.276, 7.552, 29.24], [5.786, 0.918, 31.57], [3.063, 0.918, 31.57], [0.339, 0.918, 31.57], [6.638, 3.572, 31.57], [3.914, 3.572, 31.57], [7.489, 6.225, 31.57], [4.765, 6.225, 31.57], [8.34, 8.878, 31.57], [5.616, 8.878, 31.57]]}, "notes_on_the_results": {"known_limit": "The work to part is the strained film's, while the metal's surface energy is the unstrained one. The contact angle, the cap on the work of adhesion and any interface energy therefore mix the two, and may be biased where the strain changes the film's area by over 5%, as it does in this cell. The size of that bias wasn't calculated. "}, "run_times": ["search of a film's placings with PET-MAD (132 atoms): 55 s on 16 vCPUs (AMD EPYC).", "r²SCAN+rVV10 relaxation of a slab, 5 runs (36 to 132 atoms): 34 to 275 s each on 16 vCPUs (AMD EPYC)."]}